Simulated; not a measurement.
{"formula": "MnPdGe", "space_group": "P-62m", "property": "pair of antisites", "of": {"defect": "Mn and Pd on each other's sites", "charge": 0}, "method": {"name": "r²SCAN supercell, relaxed in a fixed cell", "program": "dft", "known_error": "It wasn't checked against measurement; in our tests larger cells changed it by up to 0.52 eV, and may change it by more where the two atoms aren't neighbours or leave their sites."}, "notes": ["Two nearby atoms of unlike elements, from among Ge, Mn and Pd, were exchanged in a ferromagnetic supercell of 54 atoms that repeats every 9.9 Å, and all atoms were relaxed in the fixed cell.", "An element's sites are numbered in the order in which the structure lists them.", "The remaining notes are on the crystal's structure and ground state.", "r²SCAN can give a metal moments that are too large, or that the real one lacks, and can choose the wrong order.", "r²SCAN's large moments on Mn made several metals' volumes over 5% too large in our tests."], "values": {"energy_to_exchange_two_nearby_atoms_eV": 0.58}, "structure": {"cell": {"a": 6.617, "c": 3.653}, "sites": [["Mn", "3f", 0.4112, 0, 0], ["Pd", "3g", 0.7396, 0, 0.5], ["Ge", "1a", 0, 0, 0], ["Ge", "2d", "1/3", "2/3", 0.5]], "relaxed_in": "r²SCAN", "starting_structure": "a measured one from the Crystallography Open Database"}, "ground_state": {"method": "r²SCAN", "program": "dft", "energy_above_hull_meV_per_atom": 0, "magnetic_order": "ferromagnetic"}, "notes_on_the_results": {"notes": ["The cheapest pair is Mn–Pd (2.84 Å), whose exchange takes 0.58 eV.", "The mean distance to the atoms that were nearest to each site goes from 2.84 to 2.83 Å with Pd on Mn's site (1 Mn, 5 Pd and 5 Ge, which end at 2.57 to 3.06 Å) and from 2.50 to 2.47 Å with Mn on Pd's site (4 Ge).", "The exchanged atoms' moments: Mn +3.3 μB, against +3.9 on its own site. Each is counted in a sphere whose size follows the atom's shortest bond, so part of a change can come from that. It changes the crystal's net moment by +0.06 μB.", "A learned potential (PET-OMat) gave DFT its first guesses, and found no other low minimum by pushing the atoms around this pair, leaving aside any in which it goes back. Also relaxed: Mn–Pd (3.00 Å), 0.09 eV higher. Further pairs were relaxed only with that potential, which puts Ge1–Mn (2.72 Å), Ge2–Pd (2.48 Å), Ge2–Mn (2.71 Å) and Ge1–Pd (2.51 Å) higher, though it can misrank them."]}, "run_times": {"this_property": ["The learned potential PET-OMat, relaxations of a supercell with an antisite pair (54 atoms, 6 defect positions): 43 s on 16 vCPUs (Intel Xeon).", "r²SCAN relaxation in a fixed cell, 3 runs (54 atoms, 3×3×3 k-mesh, spin-polarised): from 2.5 min (5 steps) to 4.6 min (6 steps) on 16 vCPUs (AMD EPYC), summing to 12 min.", "r²SCAN single point, 4 runs (spin-polarised): from 16 s (9 atoms, 162 k-points) to 6.6 min (54 atoms, 3×3×3 k-mesh) on 4 vCPUs (AMD EPYC), summing to 16 min.", "r²SCAN single point, 4 runs (54 atoms, spin-polarised): from 6 s (3×3×3 k-mesh) to 22 s (175 k-points) on one H100 GPU, summing to 40 s.", "r²SCAN single point, 2 runs (spin-polarised): 84 s (9 atoms, 1,050 k-points) and 6.8 min (54 atoms, 175 k-points) on 16 vCPUs (AMD EPYC).", "Together these used 6.5 vCPU-hours and 40 s of an H100.", "Its runs, timed or not, include those on the perfect crystal."]}}